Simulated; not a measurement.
{"formula": "BaMg5Si3", "space_group": "Cmcm", "property": "orbital make-up of the electronic states", "method": {"name": "r²SCAN, with Löwdin's projections of the states", "program": "our DFT code", "known_error": "In our tests on 61 crystals, our DFT code and VASP agreed within 0.05 eV on a centre and 1 point on a share nine times in ten, but another choice of orbitals often changes a share by 10 to 60% of itself, and typically moves a centre by 0.1 eV, or by 0.3 for an early metal's d and 0.7 for a metal's p."}, "notes": ["Our DFT code projects the states on free atoms' orbitals, made orthogonal by Löwdin's method, and our own script averages over energy, so counts and shares are approximate.", "A shell's centre is the mean energy of the middle 80% of its filled states, over all its element's atoms, and its marks are the means around their 10% and 90% points. Its count includes its share of the bonds, so a formally empty shell has one too.", "Energies are from the Fermi level, and states are counted down to −17 eV. A shell may have gaps between its marks, so its centre is a mean and needn't be a level. Weight in a distant band can pull a mark far out, and the centre too.", "Densities of states are of both spins, and are converged to about 5%, except beside narrow peaks and in dips. Those at the Fermi level are averaged over about 0.1 eV, so beside a steep edge they take in its tail.", "The rest of the states lies in shells that aren't named, such as most elements' outer s, or in no orbital, as between the atoms. Most metals' empty p shells aren't projected on, so their neighbours' counts and shares take in part of that weight.", "The empty d shell of Ba is projected on for the shares, and not for the counts.", "The d shell of Ba is wide enough to take in part of the neighbours' states, so its weight at the Fermi level can be too high.", "These states are calculated without spin–orbit coupling, which would split Ba 5p."], "caution": "The crystal's structure or ground state is in some doubt; see the notes after the results.", "values": {"filled_shells": {"Ba 5p": {"electrons_per_atom": 6.0, "centre_eV": -14.19, "lower_mark_eV": -14.3, "upper_mark_eV": -14.1}, "Si 3p": {"electrons_per_atom": 4.4, "centre_eV": -2.3, "lower_mark_eV": -4.4, "upper_mark_eV": -0.8}}, "states_at_the_fermi_level_per_eV_per_atom": 0.025, "mean_states_per_eV_per_atom_in_ranges_from_the_fermi_level": {"−1.5 to 0 eV": 0.35, "−0.3 to 0 eV": 0.059, "0 to 0.3 eV": 0.047, "0 to 1.5 eV": 0.3}, "shares_at_the_fermi_level_percent": {"Si 3p": 54, "Ba 5d": 12, "the rest": 34}, "states_at_the_fermi_level_per_eV_per_atom_of_its_element": {"Ba 5d": 0.027, "Si 3p": 0.041}}, "structure": {"cell": {"a": 4.404, "b": 14.418, "c": 13.126}, "sites": [["Ba", "4c", 0, 0.1613, 0.25], ["Mg", "4a", 0, 0, 0], ["Mg", "8f", 0, 0.1935, 0.563], ["Mg", "8f", 0, 0.4495, 0.1413], ["Si", "4c", 0, 0.9, 0.25], ["Si", "8f", 0, 0.3775, 0.549]], "relaxed_in": "r²SCAN", "starting_structure": "a calculated one from the Alexandria database"}, "ground_state": {"method": "r²SCAN", "program": "our DFT code", "energy_above_hull_meV_per_atom": 37, "magnetic_order": "none"}, "notes_on_the_results": {"notes": ["Within 1.5 eV of the Fermi level the density of states, per eV and atom and averaged over about 0.1 eV, is highest (0.58) at the lower end of that range. Within 1.5 eV of the Fermi level it is lowest (0.023) at +0.05 eV.", "The remaining notes are on the crystal's structure and ground state.", "The ground state's bands, in r²SCAN, touch or overlap only slightly, and that functional can close a real gap."]}, "run_times": {"this_property": ["Our DFT code, r²SCAN single point with density of states, 2 runs (18 atoms, 243 k-points, 1,280-point k-mesh for the density of states): 51 to 54 s each on 16 vCPUs (AMD EPYC).", "Of these, the runs added for the analysis of the shells (methods run: r²SCAN) used 14 vCPU-minutes.", "Of these, the runs added for the analysis of the Fermi level (methods run: r²SCAN) used 14 vCPU-minutes.", "A calculation may also rest on runs that weren't added for it."]}}